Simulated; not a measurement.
{"formula": "LiTlRhF6", "space_group": "Cmm2", "property": "Bader charges", "method": {"name": "r²SCAN, with Bader's analysis of the density", "program": "our DFT code", "known_error": "In our tests on over 100 crystals, our DFT code's and VASP's mean charges of an element differed by 0.01 e in the median, and by about 0.3 e at most, in perchlorates, where our DFT code's match a calculation with all the electrons."}, "notes": ["Sites are numbered by element in the order of the structure's list, and are given only where an element's atoms differ by 0.05 e or more.", "A Bader charge is not an oxidation state: in a salt it's usually smaller, and in an alloy it also counts how the atoms share the space.", "Our own script averages the atoms' charges, and gives any maximum of the density on a bond between two like atoms of a non-metal or metalloid to those atoms.", "The values leave out spin–orbit coupling."], "caution": "The crystal's structure or ground state is in some doubt; see the notes after the results.", "structure": {"cell": {"a": 6.817, "b": 7.734, "c": 9.706}, "sites": [["Li", "2a", 0, 0, 0], ["Li", "2b", 0, 0.5, 0.4364], ["Tl", "2a", 0, 0, 0.3345], ["Tl", "2b", 0, 0.5, 0.7812], ["Rh", "2a", 0, 0, 0.6821], ["Rh", "2b", 0, 0.5, 0.1271], ["F", "4d", 0.1864, 0, 0.8346], ["F", "4d", 0.2099, 0, 0.122], ["F", "4d", 0.248, 0, 0.568], ["F", "4e", 0, 0.2538, 0.6698], ["F", "4e", 0, 0.3305, 0.9728], ["F", "4e", 0, 0.3396, 0.2862]], "relaxed_in": "r²SCAN", "starting_structure": "a calculated one from the Alexandria database"}, "values": {"mean_charges_e": {"Li": 0.93, "Tl": 1.4, "Rh": 1.71, "F": -0.67}, "charges_of_unlike_sites_e": {"Tl1": 0.92, "Tl2": 1.89, "F1": -0.64, "F2": -0.71, "F3": -0.7, "F4": -0.64, "F5": -0.64, "F6": -0.71}, "mean_basin_volumes_Å3": {"Li": 3.5, "Tl": 21.7, "Rh": 12.1, "F": 15.0}}, "ground_state": {"method": "r²SCAN", "program": "our DFT code", "energy_above_hull_meV_per_atom": 81, "magnetic_order": "none"}, "notes_on_the_results": {"notes": ["The remaining notes are on the crystal's structure and ground state.", "In our tests on compounds of Rh, Ir, Pd, Pt or Au with oxygen or a halogen, so narrow a gap in r²SCAN was typically 45 to 65% narrower than HSE06's, which may itself be too wide."]}, "run_times": {"this_property": ["Our DFT code, r²SCAN single point with Bader charges (18 atoms, 144 k-points): 69 s on 4 vCPUs (Intel Xeon)."]}}